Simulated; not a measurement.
{"formula": "MgMnSn4", "space_group": "I4/mcm", "property": "altermagnetism and spin splitting", "method": {"name": "r²SCAN", "program": "dft", "known_error": "Its classing of a given order agreed with a second analysis for all 137 antiferromagnets in our tests, so it is as sure as the calculated order and structure."}, "notes": ["The values leave out spin–orbit coupling.", "The remaining notes are on the crystal's structure and ground state.", "r²SCAN puts grey tin, the reference for Sn, about 0.1 eV per atom too far below white tin, the metal (against the real difference in Mehl et al., arXiv:2010.07168). So a metal's formation energy can be about 0.1 eV too high for each Sn atom, as our fit to measured intermetallics also finds, with a wide scatter. That changes its energy above the hull only where elemental Sn is a competing phase.", "r²SCAN can give a metal moments that are too large, or that the real one lacks, and can choose the wrong order."], "values": {"is_altermagnet": false, "largest_spin_moment_within_a_sphere_μB": 3.63}, "structure": {"cell": {"a": 6.87, "c": 11.763}, "sites": [["Mg", "4c", 0, 0, 0], ["Mn", "4a", 0, 0, 0.25], ["Sn", "16l", 0.1572, 0.6572, 0.1386]], "relaxed_in": "r²SCAN", "starting_structure": "a calculated one from the Alexandria database"}, "ground_state": {"method": "r²SCAN", "program": "dft", "energy_above_hull_meV_per_atom": 90, "magnetic_order": "antiferromagnetic"}, "notes_on_the_results": {"notes": ["In the calculated order, spins are opposed in all of the Mn–Mn pairs at 4.86 Å and in all at 5.88 Å. The real crystal's pattern can be another.", "It isn't an altermagnet, since an inversion takes one spin's atoms to the other's, which makes the two spins' bands the same at every k-point. None of the orders that were searched is one."]}}